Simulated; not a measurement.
{"formula": "Na6P4O10·4H2O", "space_group": "P-1", "property": "Bader charges", "method": {"name": "r²SCAN, with Bader's analysis of the density", "program": "our DFT code", "known_error": "In our tests on over 100 crystals, our DFT code's and VASP's mean charges of an element differed by 0.01 e in the median, and by about 0.3 e at most, in perchlorates, where our DFT code's match a calculation with all the electrons."}, "notes": ["Sites are numbered by element in the order of the structure's list, and are given only where an element's atoms differ by 0.05 e or more.", "A Bader charge is not an oxidation state: in a salt it's usually smaller, and in an alloy it also counts how the atoms share the space.", "Our own script averages the atoms' charges, and gives any maximum of the density on a bond between two like atoms of a non-metal or metalloid to those atoms.", "The remaining notes are on the crystal's structure and ground state.", "The gap in r²SCAN is typically 20 to 30% too narrow, by our tests."], "values": {"mean_charges_e": {"Na": 0.9, "H": 0.62, "P": 2.61, "O": -1.49}, "charges_of_unlike_sites_e": {"P1": 2.11, "P2": 3.12, "O1": -1.57, "O2": -1.28, "O3": -1.54, "O4": -1.3, "O5": -1.56, "O6": -1.58, "O7": -1.57}, "mean_basin_volumes_Å3": {"Na": 8.9, "H": 1.9, "P": 7.1, "O": 18.6}}, "structure": {"cell": {"a": 5.982, "b": 6.149, "c": 11.376, "alpha": 99.1, "beta": 95.97, "gamma": 117.62}, "sites": [["Na", "2i", 0.0766, 0.1739, 0.3802], ["Na", "2i", 0.2727, 0.3062, 0.081], ["Na", "2i", 0.3323, 0.491, 0.6451], ["H", "2i", 0.0921, 0.3694, 0.8535], ["H", "2i", 0.2236, 0.8042, 0.0137], ["H", "2i", 0.2399, 0.8924, 0.8893], ["H", "2i", 0.2533, 0.2314, 0.8254], ["P", "2i", 0.3423, 0.8342, 0.4293], ["P", "2i", 0.4067, 0.9249, 0.2513], ["O", "2i", 0.084, 0.8172, 0.443], ["O", "2i", 0.1822, 0.9039, 0.9661], ["O", "2i", 0.2345, 0.679, 0.1558], ["O", "2i", 0.2687, 0.3961, 0.8581], ["O", "2i", 0.3054, 0.9748, 0.7468], ["O", "2i", 0.3289, 0.1279, 0.2479], ["O", "2i", 0.3707, 0.6054, 0.4428]], "relaxed_in": "r²SCAN", "starting_structure": "a calculated one from the Materials Project"}, "ground_state": {"method": "r²SCAN", "program": "our DFT code", "energy_above_hull_meV_per_atom": 72, "magnetic_order": "none"}, "run_times": {"this_property": ["Our DFT code, r²SCAN single point with Bader charges (32 atoms, 126 k-points): 22 s on 16 vCPUs (AMD EPYC)."]}}